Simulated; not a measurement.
{"formula": "MnFeI6", "space_group": "C2/m", "property": "relaxed structure and formation energy", "method": {"name": "r²SCAN+U+rVV10 (U = 1.7 eV on Mn and 2.5 eV on Fe)", "program": "dft", "known_error": "On oxides and halides with a U in our tests, it missed measured formation enthalpies by 0.03 eV per atom and volumes by 2% on average. Its competing phases and elements may have used any of our builds. Put on one zero, their energies agreed within 0.13 meV per atom in nine of ten, but about one magnetic run in fifty ended in another state."}, "notes": ["A learned potential took the relaxation's first steps, and DFT finished it. No distortion of lower symmetry was looked for, except any that an order of spins or orbitals brings, so the crystal may be unstable against one.", "The values with spin–orbit coupling rest on a further run, with no atom moved and the spins started along c. All the others leave it out.", "The hull is built from a list of measured and predicted phases of these elements, in the same method. Most of those were relaxed by a learned potential and then loosely by DFT, which in a few left the potential's cell as it was.", "The energies of the metals with a U, and of O₂, F₂ and Cl₂, each have a shift that is fitted to measured formation enthalpies.", "The states at the Fermi level are averaged over about 0.1 eV.", "A label such as I1 counts that element's sites, in the structure's order.", "The formation energy is relative to Mn's fitted energy, Fe's fitted energy and solid I₂.", "Our list of phases has no other structure of this formula, so none was compared.", "r²SCAN+U+rVV10 can choose the wrong magnetic order, or give one to a crystal that really has none."], "caution": "Some of these results are doubtful; see the notes after them.", "values": {"formation_energy_eV_per_atom": -0.361, "energy_above_hull_meV_per_atom": 118, "band_gap_eV": 0.0, "states_at_fermi_level_per_eV_per_atom": 0.66, "unenhanced_sommerfeld_coefficient_mJ_per_K2_per_mol_of_atoms": 1.56, "density_g_per_cm3": 5.07, "volume_Å3_per_atom": 35.68, "magnetic_order": "antiferromagnetic", "kind_of_order_is_decided_in_this_method": true, "net_moment_μB_per_formula_unit": 0.0, "formation_energy_with_spin_orbit_eV_per_atom": -0.364, "band_gap_with_spin_orbit_eV": 0.0, "states_at_fermi_level_with_spin_orbit_per_eV_per_atom": 0.52, "dimensions_of_bonding": 1, "is_polar": false, "nearest_neighbours_Å": {"Fe–I": 2.77, "Mn–I": 2.79}, "neighbours": {"Mn": "6 I (2 at 2.79 and 4 at 2.84 Å) [MnI₆ octahedron, angles 86 to 94°]", "Fe": "6 I (4 at 2.77 and 2 at 2.81 Å) [FeI₆ octahedron]", "I1": "1 Mn at 2.79 Å and 1 Fe at 2.81 Å (Mn–I–Fe 74°)", "I2": "1 Fe at 2.77 Å and 1 Mn at 2.84 Å (Fe–I–Mn 74°)"}, "shortest_distances_of_other_pairs_Å": {"Mn–Fe": 3.38}, "lowest_mixture_of_other_formulas": [{"formula": "FeI2", "space_group": "C2/m", "share_of_atoms": 0.375, "formation_energy_eV_per_atom": -0.431, "structure_is_from": "the Materials Project"}, {"formula": "MnI2", "space_group": "P-3m1", "share_of_atoms": 0.375, "formation_energy_eV_per_atom": -0.848, "structure_is_from": "the Materials Project"}, {"formula": "I2", "share_of_atoms": 0.25}], "energy_above_that_mixture_meV_per_atom": 118}, "structure": {"cell": {"a": 7.018, "b": 12.133, "c": 6.754, "beta": 96.98}, "sites": [["Mn", "2a", 0, 0, 0], ["Fe", "2c", 0, 0, 0.5], ["I", "4i", 0.321, 0, 0.2881], ["I", "8j", 0.1612, 0.1596, 0.761]], "relaxed_in": "r²SCAN+U+rVV10 (U = 1.7 eV on Mn and 2.5 eV on Fe)", "before_relaxation": {"source": "a calculated one from the Alexandria database", "space_group": "C2/m", "cell": {"a": 7.419, "b": 13.388, "c": 6.609, "beta": 97.22}, "sites": [["Mn", "2a", 0, 0, 0], ["Fe", "2c", 0, 0, 0.5], ["I", "4i", 0.3063, 0, 0.2977], ["I", "8j", 0.1473, 0.1421, 0.7812]]}}, "notes_on_the_results": {"notes": ["Through its 6 I, Mn shares faces with 2 Fe. Through its 6 I, Fe shares faces with 2 Mn.", "The strongest bonds, judged by their lengths, form chains, and the shortest contact between those is I–I at 3.57 Å.", "Against the structure on which the magnetic orders were first compared, the lowest one's relaxation strains the crystal by up to 6.4% and shifts atoms by up to 0.20 Å.", "Occupations of the d shells' natural orbitals, out of 1 for each spin, with U = 2.5 eV on Fe and 1.7 eV on Mn: Mn, majority 1.00 × 3, 0.97, 0.92 and minority 0.17, 0.15, 0.04 × 2, 0.03; Fe, majority 1.00 × 4, 0.99 and minority 0.50, 0.46, 0.07, 0.06 × 2.", "The electrons with a U may settle in several states, and this is the lowest that a search found in this cell.", "The crystal comes out as a metal with its U, which suits insulators: a U favours moments, and an order of charges or orbitals that would open a gap can be missed."]}, "run_times": {"relaxation_and_ground_state": ["The learned potential PET-OMat, first guess at the structure, which DFT may not use (8 atoms): 11 s on 4 vCPUs (AMD EPYC).", "r²SCAN+U+rVV10 single point, 26 runs (spin-polarised): from 16 s (16 atoms, 8 k-points, light settings) to 45 s (8 atoms, 36 k-points) on 4 vCPUs (Intel Xeon), summing to 12 min.", "r²SCAN+U+rVV10 single point, 14 runs (spin-polarised, light settings): from 12 s (8 atoms, 108 k-points) to 36 s (16 atoms, 40 k-points) on 16 vCPUs (Intel Xeon), summing to 4.8 min.", "r²SCAN+U+rVV10 search for the lowest filling of the orbitals, 3 runs (spin-polarised, light settings): from 58 s (16 atoms, 4 k-points) to 4.1 min (8 atoms, 12 k-points) on 4 vCPUs (Intel Xeon), summing to 8.2 min.", "r²SCAN+U+rVV10 relaxation, 10 runs (spin-polarised): from 47 s (8 atoms, 128 k-points, 6 steps) to 2.5 min (16 atoms, 180 k-points, 4 steps) on 16 vCPUs (Intel Xeon), summing to 14 min.", "r²SCAN+U+rVV10 single point with band energies (16 atoms, 180 k-points, bands at 214 k-points, spin-polarised): 7.8 min on 16 vCPUs (Intel Xeon).", "r²SCAN+U+rVV10 single point with density of states (16 atoms, 32 k-points, 256-point k-mesh for the density of states, spin-polarised): 78 s on 16 vCPUs (Intel Xeon).", "r²SCAN+U+rVV10+SOC single point with density of states (16 atoms, 32 k-points, 256-point k-mesh for the density of states): 7.3 min on 16 vCPUs (Intel Xeon).", "Together these used 11 vCPU-hours."]}}